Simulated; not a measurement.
{"formula": "Ni5Ir", "space_group": "C2/m", "property": "relaxed structure and formation energy", "method": {"name": "r²SCAN", "program": "dft", "known_error": "On magnetic metals in our tests, it missed measured formation enthalpies by 0.08 eV per atom and volumes by 2% on average. Its competing phases and elements may have used one too. Put on one zero, their energies agreed within 0.13 meV per atom in nine of ten, but about one magnetic run in fifty ended in another state."}, "notes": ["A learned potential took the relaxation's first steps, and DFT finished it. No distortion of lower symmetry was looked for, except any that an order of spins or orbitals brings, so the crystal may be unstable against one.", "The values with spin–orbit coupling rest on a further run, with no atom moved and the spins started along c. All the others leave it out.", "The hull is built from a list of measured and predicted phases of these elements, in the same method. Most of those were relaxed by a learned potential and then loosely by DFT, which in a few left the potential's cell as it was.", "In our tests the cohesive energies of 22 transition metals missed by 0.4 eV per atom on average, and a compound carries its elements' errors in proportion.", "The states at the Fermi level are averaged over about 0.1 eV.", "A label such as Ni1 counts that element's sites, in the structure's order.", "The formation energy is relative to ferromagnetic fcc Ni and fcc Ir.", "Our list of phases has no other structure of this formula, so none was compared.", "The magnetic orders were compared without spin–orbit coupling, which is strong on Ir, and can change which is lowest.", "r²SCAN can give a metal moments that are too large, or that the real one lacks, and can choose the wrong order."], "values": {"formation_energy_eV_per_atom": 0.008, "energy_above_hull_meV_per_atom": 15, "cohesive_energy_eV_per_atom": 5.06, "band_gap_eV": 0.0, "states_at_fermi_level_per_eV_per_atom": 1.11, "unenhanced_sommerfeld_coefficient_mJ_per_K2_per_mol_of_atoms": 2.61, "density_g_per_cm3": 11.9, "volume_Å3_per_atom": 11.29, "magnetic_order": "ferromagnetic", "kind_of_order_is_decided_in_this_method": true, "net_moment_μB_per_formula_unit": 4.84, "formation_energy_with_spin_orbit_eV_per_atom": 0.003, "band_gap_with_spin_orbit_eV": 0.0, "states_at_fermi_level_with_spin_orbit_per_eV_per_atom": 1.13, "dimensions_of_bonding": 3, "is_polar": false, "nearest_neighbours_Å": {"Ni–Ni": 2.47, "Ni–Ir": 2.52}, "neighbours": {"Ni1": "10 Ni at 2.51 Å and 2 Ir at 2.52 Å [cuboctahedron]", "Ni2": "10 Ni at 2.47 to 2.56 Å and 2 Ir at 2.53 Å [cuboctahedron]", "Ni3": "9 Ni at 2.47 to 2.56 Å and 3 Ir (1 at 2.52 and 2 at 2.53 Å) [cuboctahedron]", "Ir": "12 Ni (4 at 2.52 and 8 at 2.53 Å) [cuboctahedron]"}, "shortest_distances_of_other_pairs_Å": {"Ir–Ir": 3.57}, "lowest_mixture_of_other_formulas": [{"formula": "Ni", "share_of_atoms": 0.667}, {"formula": "NiIr", "space_group": "I4_1/amd", "share_of_atoms": 0.333, "formation_energy_eV_per_atom": -0.021, "structure_is_from": "Alexandria"}], "energy_above_that_mixture_meV_per_atom": 15}, "structure": {"cell": {"a": 7.957, "b": 3.57, "c": 5.031, "beta": 108.52}, "sites": [["Ni", "2a", 0, 0, 0], ["Ni", "4i", 0.3329, 0, 0.1612], ["Ni", "4i", 0.3339, 0, 0.6713], ["Ir", "2c", 0, 0, 0.5]], "relaxed_in": "r²SCAN", "before_relaxation": {"source": "a calculated one from the Alexandria database", "space_group": "C2/m", "cell": {"a": 8.051, "b": 3.586, "c": 5.098, "beta": 108.72}, "sites": [["Ni", "2a", 0, 0, 0], ["Ni", "4i", 0.3328, 0, 0.1625], ["Ni", "4i", 0.3333, 0, 0.6699], ["Ir", "2c", 0, 0, 0.5]]}}, "notes_on_the_results": {"notes": ["The relaxed crystal is itself among the listed phases, one from Alexandria."]}, "run_times": {"relaxation_and_ground_state": ["The learned potential PET-OMat, first guess at the structure, which DFT may not use (6 atoms): 8 s on 4 vCPUs (AMD EPYC).", "r²SCAN single point, 3 runs (6 atoms): from 9 s (135 k-points, spin-polarised) to 18 s (672 k-points, spin-polarised, light settings) on 4 vCPUs (AMD EPYC), summing to 37 s.", "r²SCAN single point, 9 runs (spin-polarised): from 7 s (6 atoms, 768 k-points, light settings) to 23 s (12 atoms, 700 k-points) on 16 vCPUs (AMD EPYC), summing to 2.5 min.", "r²SCAN relaxation, 4 runs (spin-polarised): from 14 s (12 atoms, 288 k-points, 5 steps) to 21 s (6 atoms, 1,470 k-points, 4 steps) on 16 vCPUs (AMD EPYC), summing to 68 s.", "r²SCAN single point, 7 runs (6 atoms, 672 k-points, spin-polarised, light settings): 48 s to 3.2 min each on 4 vCPUs (AMD EPYC), summing to 13 min.", "r²SCAN single point, 7 runs (12 atoms, 336 k-points, spin-polarised, light settings): 20 s to 3.0 min each on 16 vCPUs (AMD EPYC), summing to 8.4 min.", "r²SCAN single point, 4 runs (12 atoms, 336 k-points, spin-polarised, light settings): 2.9 to 3.8 min each on 32 vCPUs (AMD EPYC), summing to 13 min.", "r²SCAN single point, with its SCF unconverged, 4 runs (12 atoms, 336 k-points, spin-polarised, light settings): 3.8 to 6.2 min each on 16 vCPUs (AMD EPYC), summing to 19 min.", "r²SCAN single point with band energies, 2 runs (6 atoms, 1,470 k-points, bands at 430 k-points, spin-polarised): 17 to 22 s each on 16 vCPUs (AMD EPYC).", "r²SCAN single point with density of states (6 atoms, 288 k-points, 2,304-point k-mesh for the density of states, spin-polarised): 11 s on 16 vCPUs (AMD EPYC).", "r²SCAN+SOC single point with density of states (6 atoms, 288 k-points, 2,304-point k-mesh for the density of states): 88 s on 16 vCPUs (AMD EPYC).", "Together these used 17 vCPU-hours."]}}